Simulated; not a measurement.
{"material": "amorphous Sb₂₄As₁₇Se₅₁Te₈", "family": "infrared chalcogenide glasses", "design": {"base": "Se", "second": "Te", "second_percent": 8, "third": "As", "third_percent": 17, "fourth": "Sb", "fourth_percent": 24}, "nominal_atomic_percent": {"As": 17.0, "Sb": 24.0, "Se": 51.0, "Te": 8.0}, "method": "One cell of this glass, which learned potentials quenched from the melt and DFT then relaxed. One cell's values scatter about the glass's. The melts were cooled under a load, which was chosen to bring six trial glasses near their measured densities. So fast a quench leaves more disorder than a real glass has, and the composition may really crystallise or unmix. VASP then calculated the cells in r²SCAN+rVV10 at one k-point, without spin. A cell counts as relaxed if no force is over 0.15 eV/Å. A learned potential proposes how the ions follow a strain or a field, and directions in which it slides are pinned. That can leave one cell's modulus a fifth too high. The moduli are Voigt's averages, an upper bound. Neighbours are counted within 0.4 Å of the sum of their covalent radii but not across four-membered rings, and their means are over the atoms. The mean bond length averages each kind of bond's median. The formation energy is from the elements' crystals and molecules, whose runs had their own cutoff and k-meshes, with no correction. The electrons' responses are plain r²SCAN's. The spectrum is of independent electrons on a finer mesh, with the empty bands raised by HSE06's shift. Tauc's line is fitted where α is 100,000 to 400,000 per cm. The index is at 1550 nm, from that spectrum alone. The index leaves out the defects' absorption, below the Tauc gap or under 0.25 eV in r²SCAN. A nearly gapless cell's index can be a fifth from the others'.", "check_against_measurements": {"summary": "Against measurements on chalcogenide films and glasses, this method's mean error, and its root-mean-square error in a change, were: density 3% low and 4% (32 cases, and 1 with no value); Young's modulus 14% low and 20% (32 cases); index 7% high and 11% (18 cases); dielectric constant κ 4% high and 24% (8 cases, and 2 with no value); Tauc gap 22% low and 29% (27 cases). Over amorphous materials of all sorts, they were 1% high and 2% for 50 bond lengths, and 1% high and 13% for 53 coordination numbers. Between like materials the Tauc gap did no better than predicting no change. There were too few cases to judge dielectric constant κ. No formation energy or thermal conductivity was compared.", "properties": {"density": {"bar": "met", "least_change_taken_as_resolved": "10%"}, "Young's modulus": {"bar": "missed, with an error in a change of 20%, against a bar of 13% and 44% for predicting no change", "least_change_taken_as_resolved": "22%"}, "refractive index": {"bar": "missed, with an error in a change of 11%, against a bar of 3.5% and 22% for predicting no change", "least_change_taken_as_resolved": "13%"}, "mean bond length": {"bar": "missed, with an error in a change of 2.7% among films, against a bar of 2% and 22% for predicting no change", "least_change_taken_as_resolved": "4%"}, "mean coordination number": {"bar": "missed, with an error in a change of 13% (15% among films), against a bar of 10% and 69% for predicting no change", "least_change_taken_as_resolved": "17%"}}, "failed": {"Tauc gap, between like materials": "an error in a change of 29%, against a bar of 9% and 24% for predicting no change"}}, "atoms_in_the_cell": {"As": 17, "Sb": 25, "Se": 52, "Te": 8}, "density_g_per_cm3": 5.007, "youngs_modulus_gpa": 16.66, "mean_coordination": 2.49, "mean_bond_length_angstrom": 2.601, "formation_energy_ev_per_atom": -0.111, "static_dielectric_constant": 19.001, "refractive_index": 3.237, "tauc_gap_ev": 1.333, "bulk_modulus_gpa": 14.665, "shear_modulus_gpa": 6.356, "electronic_dielectric_constant": 9.724, "hse06_gap_between_levels_at_gamma_ev": 1.4, "failures": [], "structure_from_the_learned_potential": {"cubic_cell_side_angstrom": 14.625, "positions_angstrom": {"As": [[5.037, 9.55, 10.207], [4.632, 11.444, 11.821], [0.425, 8.873, 2.457], [6.095, 3.971, 12.675], [4.416, 5.35, 5.441], [10.424, 6.022, 11.417], [4.836, 7.634, 6.332], [1.288, 8.853, 4.852], [4.238, 0.943, 12.786], [5.89, 12.793, 4.32], [11.466, 10.65, 7.015], [10.402, 3.576, 6.075], [11.828, 13.863, 9.749], [13.553, 10.014, 8.376], [10.198, 13.506, 4.197], [14.241, 7.616, 8.027], [9.923, 4.012, 2.607]], "Sb": [[6.585, 13.722, 0.409], [14.505, 6.345, 12.656], [3.754, 1.494, 4.309], [7.5, 0.972, 6.334], [14.374, 3.472, 0.564], [10.112, 2.257, 13.476], [2.331, 5.6, 2.168], [11.936, 0.815, 6.588], [8.207, 9.591, 7.752], [2.281, 3.893, 10.707], [11.423, 9.831, 11.748], [1.739, 0.037, 10.073], [5.516, 5.772, 9.908], [12.693, 11.859, 1.79], [4.638, 13.306, 7.607], [8.45, 12.997, 11.761], [11.936, 8.052, 0.715], [0.213, 0.522, 3.054], [11.045, 3.839, 9.925], [1.842, 9.786, 13.327], [6.841, 7.677, 3.397], [13.197, 13.767, 13.084], [8.632, 10.637, 2.37], [13.915, 3.883, 5.057], [8.38, 6.483, 14.605]], "Se": [[13.251, 2.86, 7.423], [12.918, 0.971, 11.261], [0.752, 11.223, 2.156], [4.871, 10.583, 8.039], [12.764, 0.41, 0.598], [4.046, 13.768, 14.355], [5.528, 5.415, 3.307], [11.648, 9.636, 2.805], [10.505, 8.443, 7.153], [9.622, 6.416, 2.291], [8.977, 2.926, 11.236], [3.632, 13.569, 3.858], [10.761, 12.606, 13.035], [2.137, 5.805, 4.813], [13.779, 8.097, 5.686], [4.926, 6.09, 12.432], [1.024, 11.293, 5.108], [7.522, 0.523, 12.865], [2.272, 11.469, 11.315], [10.177, 11.555, 8.733], [6.303, 7.815, 0.82], [8.485, 3.737, 4.535], [1.841, 2.266, 8.744], [2.508, 8.149, 1.488], [13.392, 13.659, 7.931], [7.212, 13.431, 7.748], [9.716, 8.731, 14.126], [8.977, 11.493, 4.826], [1.745, 7.815, 11.656], [9.358, 4.539, 8.021], [3.155, 5.626, 8.775], [14.446, 4.803, 10.568], [13.587, 10.903, 10.553], [6.019, 11.523, 2.258], [1.706, 2.104, 1.592], [12.208, 7.47, 10.765], [1.807, 1.117, 12.45], [7.086, 0.211, 3.84], [7.38, 11.599, 13.672], [12.803, 2.122, 3.451], [11.678, 5.342, 5.097], [4.593, 2.835, 14.229], [4.422, 9.854, 13.621], [1.368, 1.348, 5.335], [12.534, 12.828, 4.234], [4.793, 9.005, 4.374], [1.619, 4.719, 13.852], [13.13, 9.827, 13.769], [5.494, 3.173, 10.437], [4.342, 14.11, 10.035], [10.329, 0.803, 8.65], [14.313, 5.519, 2.246]], "Te": [[7.665, 9.164, 10.528], [7.327, 6.991, 6.665], [11.467, 4.839, 13.586], [1.288, 11.128, 7.683], [8.182, 2.972, 0.893], [9.822, 13.147, 1.574], [4.848, 1.805, 6.944], [2.125, 8.432, 8.144]]}}, "structure_relaxed_by_dft": {"cubic_cell_side_angstrom": 14.631, "positions_angstrom": {"As": [[4.972, 9.784, 10.225], [4.498, 11.575, 11.953], [0.474, 8.988, 2.46], [6.169, 4.145, 12.767], [4.195, 5.337, 5.587], [10.335, 5.887, 11.389], [4.795, 7.603, 6.46], [1.256, 8.965, 4.883], [4.192, 1.002, 12.893], [6.116, 12.65, 4.283], [11.354, 10.48, 6.577], [10.43, 3.53, 6.096], [11.806, 13.835, 9.74], [13.349, 9.921, 8.205], [10.199, 13.513, 4.102], [14.137, 7.55, 7.949], [9.942, 3.859, 2.677]], "Sb": [[6.574, 13.77, 0.431], [14.468, 6.358, 12.611], [3.981, 1.365, 4.316], [7.624, 0.805, 6.294], [14.318, 3.47, 0.687], [10.107, 2.193, 13.584], [2.277, 5.667, 2.196], [11.991, 0.776, 6.552], [8.08, 9.621, 7.613], [2.374, 3.96, 10.772], [11.343, 9.724, 11.684], [1.865, 0.097, 10.106], [5.429, 6.323, 10.144], [12.718, 11.886, 1.661], [4.406, 13.47, 7.684], [8.462, 13.136, 11.751], [12.024, 8.035, 0.618], [0.389, 0.534, 3.151], [11.113, 3.727, 9.953], [1.86, 9.748, 13.442], [6.999, 7.22, 3.692], [13.261, 13.635, 13.025], [8.685, 10.719, 2.02], [13.977, 3.902, 5.028], [8.439, 6.39, 0.097]], "Se": [[13.385, 2.769, 7.384], [12.967, 0.836, 11.185], [0.791, 11.328, 2.077], [4.479, 10.761, 8.077], [12.989, 0.363, 0.481], [3.989, 13.886, 14.526], [5.339, 5.178, 3.477], [11.649, 9.639, 2.661], [10.24, 8.356, 6.856], [9.864, 6.288, 2.289], [9.105, 2.656, 11.252], [3.783, 13.409, 4.254], [10.744, 12.596, 13.024], [1.999, 6.009, 4.829], [13.757, 8.066, 5.556], [4.985, 6.227, 12.79], [0.918, 11.398, 5.182], [7.452, 0.598, 12.917], [2.137, 11.53, 11.463], [10.009, 11.629, 8.099], [6.589, 7.889, 1.194], [8.478, 3.792, 4.607], [2.013, 2.339, 8.784], [2.601, 8.217, 1.587], [13.371, 13.611, 7.932], [6.979, 13.212, 7.512], [9.791, 8.583, 14.02], [9.03, 11.43, 4.57], [1.779, 7.8, 11.737], [9.415, 4.457, 8.054], [3.166, 5.744, 8.869], [14.518, 4.782, 10.548], [13.411, 10.841, 10.387], [6.036, 11.504, 2.133], [1.76, 2.208, 1.667], [12.043, 7.378, 10.614], [1.775, 1.2, 12.48], [7.114, 0.184, 3.767], [7.332, 11.681, 13.596], [12.913, 2.063, 3.457], [11.724, 5.298, 5.127], [4.575, 2.947, 14.243], [4.456, 9.802, 13.614], [1.58, 1.349, 5.393], [12.521, 12.817, 4.124], [5.178, 8.899, 4.493], [1.495, 4.742, 13.916], [13.143, 9.816, 13.615], [5.707, 3.696, 10.412], [4.469, 14.227, 10.169], [10.349, 0.795, 8.593], [14.266, 5.571, 2.326]], "Te": [[7.641, 9.687, 10.455], [7.141, 6.694, 7.182], [11.495, 4.743, 13.533], [1.088, 11.086, 7.72], [8.117, 2.998, 1.001], [9.882, 13.283, 1.444], [5.09, 1.892, 6.928], [1.985, 8.378, 8.205]]}}, "run_times": ["melt and quench on a learned NEP in LAMMPS, and an anneal on PET-MAD-S 1.6, 6 runs (98 to 102 atoms): 1,214 to 1,336 s each on 4 vCPUs (AMD EPYC).", "r²SCAN+rVV10 relaxation in VASP, 6 runs (98 to 102 atoms): 803 to 1,236 s each on 16 vCPUs (AMD EPYC, Intel Xeon).", "r²SCAN response to a field in VASP, 3 runs (98 to 102 atoms): 1,135 to 1,690 s each on 16 vCPUs (Intel Xeon).", "r²SCAN+rVV10 force constants in VASP, 3 runs (98 to 102 atoms): 467 to 729 s each on 16 vCPUs (AMD EPYC, Intel Xeon).", "r²SCAN+rVV10 elastic constants in VASP, 6 runs (98 to 102 atoms): 651 to 1,249 s each on 16 vCPUs (AMD EPYC, Intel Xeon).", "HSE06 levels in VASP, 4 runs (98 to 102 atoms): 177 to 224 s each on 16 vCPUs (AMD EPYC, Intel Xeon).", "r²SCAN optical spectrum in VASP, 4 runs (98 to 102 atoms): 399 to 618 s each on 16 vCPUs (AMD EPYC, Intel Xeon).", "r²SCAN response to a field in VASP, with no result: 157 s on 16 vCPUs (Intel Xeon)."]}